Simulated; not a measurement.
{"formula": "VRhIrGa", "space_group": "I-4m2", "property": "orbital make-up of the electronic states", "method": {"name": "r²SCAN, with Löwdin's projections of the states", "program": "our DFT code", "known_error": "In our tests on 61 crystals, our DFT code and VASP agreed within 0.05 eV on a centre and 1 point on a share nine times in ten, but another choice of orbitals often changes a share by 10 to 60% of itself, and typically moves a centre by 0.1 eV, or by 0.3 for an early metal's d and 0.7 for a metal's p."}, "notes": ["Our DFT code projects the states on free atoms' orbitals, made orthogonal by Löwdin's method, and our own script averages over energy, so counts and shares are approximate.", "A shell's centre is the mean energy of the middle 80% of its filled states, over all its element's atoms, and its marks are the means around their 10% and 90% points. Its count includes its share of the bonds, so a formally empty shell has one too.", "Energies are from the Fermi level, and states are counted down to −12 eV, or −17 for V 3d, Ga 4s and Ga 4p. A shell may have gaps between its marks, so its centre is a mean and needn't be a level. Weight in a distant band can pull a mark far out, and the centre too.", "Densities of states are of both spins, and are converged to about 5%, except beside narrow peaks and in dips. Those at the Fermi level are averaged over about 0.1 eV, so beside a steep edge they take in its tail.", "The rest of the states lies in shells that aren't named, such as most elements' outer s, or in no orbital, as between the atoms. Most metals' empty p shells aren't projected on, so their neighbours' counts and shares take in part of that weight.", "These states are calculated without spin–orbit coupling, which would split Ir 5d.", "The remaining notes are on the crystal's structure and ground state.", "r²SCAN can give a metal moments that are too large, or that the real one lacks, and can choose the wrong order."], "structure": {"cell": {"a": 3.961, "c": 6.984}, "sites": [["V", "2a", 0, 0, 0], ["Rh", "2c", 0, 0.5, 0.25], ["Ir", "2d", 0, 0.5, 0.75], ["Ga", "2b", 0, 0, 0.5]], "relaxed_in": "r²SCAN", "starting_structure": "a calculated one from the Alexandria database"}, "values": {"filled_shells": {"V 3d": {"electrons_per_atom": 3.7, "centre_eV": -2.57, "lower_mark_eV": -5.3, "upper_mark_eV": -0.3}, "Rh 4d": {"electrons_per_atom": 8.3, "centre_eV": -3.16, "lower_mark_eV": -5.4, "upper_mark_eV": -1.2}, "Ir 5d": {"electrons_per_atom": 8.0, "centre_eV": -3.45, "lower_mark_eV": -5.5, "upper_mark_eV": -1.3}, "Ga 4s": {"electrons_per_atom": 1.2, "centre_eV": -7.86, "lower_mark_eV": -9.6, "upper_mark_eV": -2.3}, "Ga 4p": {"electrons_per_atom": 2.4, "centre_eV": -4.29, "lower_mark_eV": -6.7, "upper_mark_eV": -1.2}}, "states_at_the_fermi_level_per_eV_per_atom": 0.54, "mean_states_per_eV_per_atom_in_ranges_from_the_fermi_level": {"−1.5 to 0 eV": 0.6, "−0.3 to 0 eV": 0.63, "0 to 0.3 eV": 0.48, "0 to 1.5 eV": 1.02}, "shares_at_the_fermi_level_percent": {"V 3d": 55, "Rh 4d": 18, "Ir 5d": 14, "Ga 4p": 7, "Ga 4s": 1, "the rest": 4}, "states_at_the_fermi_level_per_eV_per_atom_of_its_element": {"V 3d": 1.2, "Rh 4d": 0.4, "Ir 5d": 0.31, "Ga 4s": 0.015, "Ga 4p": 0.15}}, "ground_state": {"method": "r²SCAN", "program": "our DFT code", "energy_above_hull_meV_per_atom": 68, "magnetic_order": "ferromagnetic"}, "notes_on_the_results": {"notes": ["Within 1.5 eV of the Fermi level the density of states, per eV and atom and averaged over about 0.1 eV, is highest (1.51) at +1.00 eV. Within 1.5 eV of the Fermi level it is lowest (0.42) at −0.50 eV."]}, "run_times": {"this_property": ["Our DFT code, r²SCAN single point with density of states (8 atoms, 448 k-points, 2,700-point k-mesh for the density of states, spin-polarised): 3.3 min on 16 vCPUs (Intel Xeon)."]}}